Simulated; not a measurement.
{"formula": "TiZn3", "space_group": "Pmmn", "property": "electric field gradients and quadrupole couplings", "method": {"name": "r²SCAN", "program": "dft", "known_error": "In our tests on 74 crystals, none a known magnet or with a U, 83 quadrupole couplings lay typically 10% from the measured ones, but small ones can be far off, and in four salts with nearly degenerate d orbitals Fe's Mössbauer splittings were mostly 1.6 to 3 times too large."}, "notes": ["The gradients are for atoms at rest. Vzz is the tensor's principal value of largest size. A coupling is the size of eQVzz/h, for the isotope's tabulated quadrupole moment Q (Stone, IAEA, INDC(NDS)-0833, 2021). A site's number counts its element's sites in the structure's order.", "The gradients are those of the magnetic state, whose order, uneven filling of the orbitals or slight distortion can give a site a gradient or an asymmetry that the structure's symmetry forbids. Where it makes a site's atoms differ, the largest is given. An NQR line leaves out the hyperfine field of that order, which would split it."], "caution": "Some of these results are doubtful; see the notes after them.", "structure": {"origin_choice": 2, "cell": {"a": 4.065, "b": 5.345, "c": 5.435}, "sites": [["Ti", "2a", 0.25, 0.25, 0.1019], ["Zn", "2b", 0.25, 0.75, 0.2249], ["Zn", "4e", 0.25, 0.5056, 0.6485]], "relaxed_in": "r²SCAN", "starting_structure": "a calculated one from the Open Quantum Materials Database"}, "values": {"sites": {"Ti": {"Vzz_1e21_V_per_m2": -1.59, "asymmetry": 0.66, "isotope": "49Ti", "quadrupole_coupling_size_MHz": 9.49, "highest_NQR_line_MHz": 1.94}, "Zn1": {"Vzz_1e21_V_per_m2": 4.41, "asymmetry": 0.72, "Vzz_axis": "along c", "isotope": "67Zn", "quadrupole_coupling_size_MHz": 13.0, "highest_NQR_line_MHz": 3.6}, "Zn2": {"Vzz_1e21_V_per_m2": 2.19, "asymmetry": 0.03, "Vzz_axis": "at 64° to its shortest bond (to Zn)", "isotope": "67Zn", "quadrupole_coupling_size_MHz": 6.46, "highest_NQR_line_MHz": 1.94}}}, "ground_state": {"method": "r²SCAN", "program": "dft", "energy_above_hull_meV_per_atom": 62, "magnetic_order": "antiferromagnetic"}, "notes_on_the_results": {"notes": ["At Ti, a coarser mesh of k-points may change the gradient by up to a quarter, or by 0.04 × 10²¹ V/m² where it is small.", "The remaining notes are on the crystal's structure and ground state.", "Another structure of this formula, a measured one (COD 1527931) in space group Pm-3m, lies 61 meV per atom below the crystal.", "DFT often gives a metal weak moments that the real one lacks, so this one's may not be real."]}, "run_times": {"this_property": ["r²SCAN single point with electric field gradients, 2 runs (16 atoms, spin-polarised): 51 s (392 k-points) and 2.3 min (810 k-points) on 16 vCPUs (Intel Xeon)."]}}